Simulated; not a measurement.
{"what": "One N atom of 25 eV hits bare Mo(110), along the normal, as an ion from a plasma would", "aimed_at": "point 1 of an evenly scattered sequence", "series": "Other records change one of the energy, the projectile, the angle, the aim and the surface.", "method": "Born–Oppenheimer dynamics on r²SCAN forces from plane-wave PAW DFT in VASP, at a cutoff of 400 eV, with the PAW files Mo_sv_GW and N_GW_new, the Γ point, Gaussian smearing of 0.2 eV and no dipole correction. Our script moved the atoms by velocity Verlet, with a varying time step. The slab was relaxed in r²SCAN, to forces of 0.03 eV/Å, and starts at rest, with no thermal or zero-point motion. The N arrives as a neutral atom with 25 eV far from the surface, and stands for an ion that has been neutralised on its way in. It starts 1.0 Å beyond a bond's length, without spin, which the metal would soon quench, and at the speed that gives the total energy of the spin-polarised atom far away. The atoms at the slab's back are on weak springs, with friction and a mass of at least 16 daltons, so that they take up the shock as a deep solid would. Atoms over 5.4 Å to the side of the first contact have a weaker friction, which takes up what would have spread sideways, unless the projectile has touched them or they're off their sites. Spin-polarised states are tried as atoms come loose, but only for H and for those with two or more unpaired electrons when free, and not always for fast ones, which can be taken out from 1 Å beyond a bond's length. If a trial's state is lower, and the atom or group that gains the moment is loose, that gets the difference back as motion, having been pulled back by too high a state. Otherwise the difference is lost. Whatever comes clear of the slab is taken out of the cell, and its energy is corrected for the rest of its way by calculating it and the slab apart. The run ends 60 fs after the last atom had 1 eV or was on its way out, or at a limit of time or steps. It goes on for up to 510 fs after the hardest collision while a halogen, or a projectile heavier than He, is driven in and most of the energy is potential, since it may then rebound. If a bond has changed, an atom other than H is over 2 Å from its place, or the slab has gained or lost an atom, it's then relaxed with its back held, which is a sudden quench.", "surface": "The slab was cut from the bulk crystal, with 5 atomic layers. The lowest 2 are held at the bulk's places. For this impact it was repeated sideways, to 2.17 times the area. The cell is Mo₁₃₀, over 182 Å², and 8.8 Å thick. Here only 26 atoms count as its back, and the rest are free.", "known_errors": "This is one trajectory, and no yield or mean. The first collision changes smoothly with the aim and the energy, but what leaves and what damage stays can change wholly with a shift of a few tenths of an Å, as a real surface's vibrations would bring. The surface is undamaged, where one under a plasma is soon disordered. The electrons stay in their ground state, so an ion's neutralisation energy and any heating of the electrons are left out. Along the part of its path that lies no more than 1 Å outside the slab, Lindhard and Scharff's formula puts the projectile's loss to them at 2.5 eV (10% of its energy), which is only a rough guide for so slow an atom. The usual cells' sizes and frictions were tested with the learned potential NEP89 and a ZBL repulsion, on 780 impacts of Ar at 25 to 75 eV on 13 surfaces, against cells of about 800 to 1,500 atoms, which for the amorphous ones were wider but no deeper. The projectile's fate was the same in 97%, and the energy that it kept differed by a mean 0.4% of the impact's. Where either cell lost an atom off its top, both lost as many in about 70%. The counts of broken bonds differed by 28% of their mean. This sort of impact hasn't been checked against measurements.", "doubts": ["Some of these results are doubtful; see the notes after them."], "depths": "Depths count down from the host's top, which is the highest atom of its own elements in the slab at rest, outside any loose molecule, and are negative above that. Bonds are judged by distance.", "first_atoms_near_the_line_of_flight_in_r²SCAN": [{"atom": "Mo", "depth_Å": 0.0, "off_the_line_by_Å": 0.87, "bonded_to": "10 Mo", "its_shortest_bond_Å": 2.64, "Bader_charge_e": -0.06}, {"atom": "Mo", "depth_Å": 2.12, "off_the_line_by_Å": 0.84, "bonded_to": "14 Mo", "its_shortest_bond_Å": 2.64, "Bader_charge_e": 0.06}, {"atom": "Mo", "depth_Å": 4.37, "off_the_line_by_Å": 0.87, "bonded_to": "14 Mo", "its_shortest_bond_Å": 2.72, "Bader_charge_e": 0.02}, {"atom": "Mo", "depth_Å": 6.62, "off_the_line_by_Å": 0.84, "bonded_to": "14 Mo", "its_shortest_bond_Å": 2.64, "Bader_charge_e": 0.05}], "outcome_in_r²SCAN": "The N stays, and once relaxed lies 1.1 Å above the host's top, bonded to 3 Mo (1.93 to 2.10 Å). Nothing leaves within 529 fs. Once relaxed, the slab's remaining atoms are within 0.2 Å of their places, and no bond between them is broken or new.", "the_trajectory_in_r²SCAN": {"fs": 529, "steps": 370, "the_projectile's_greatest_depth_Å": -0.12, "its_closest_approaches_Å": {"Mo": 1.21}, "greatest_kinetic_energy_of_one_of_the_slab's_atoms_eV": {"Mo": {"in_the_trajectory": 6.73, "from_a_head-on_collision_of_two_free_atoms": 11.12}}, "where_the_energy_is_at_the_end_eV": {"the_motion_of_all_that_left": 0.0, "the_motion_of_all_that_stayed": 8.32, "potential_energy": 1.75, "taken_up_by_friction": 14.64, "lost_by_the_total's_error": 0.28}, "some_steps": {"columns": ["fs", "the projectile's depth, Å", "its kinetic energy, eV", "its nearest atom, Å", "the slab's kinetic energy, eV", "the potential energy, eV"], "rows": [[0.5, -3.06, 23.28, "Mo 3.18", 0.0, 1.72], [4.0, -2.43, 25.61, "Mo 2.58", 0.01, -0.64], [7.2, -1.79, 29.01, "Mo 1.98", 0.04, -4.11], [10.4, -1.17, 26.82, "Mo 1.44", 0.03, -1.94], [13.0, -0.74, 15.52, "Mo 1.21", 0.85, 8.68], [14.2, -0.61, 17.36, "Mo 1.27", 2.28, 5.3], [17.8, -0.37, 23.7, "Mo 1.66", 4.46, -3.27], [21.7, -0.19, 12.79, "Mo 1.33", 5.39, 6.76], [90.8, -1.47, 5.54, "Mo 1.64", 8.42, 10.07], [171.0, -2.48, 3.26, "Mo 2.09", 8.5, 8.98], [296.8, -2.17, 2.59, "Mo 1.62", 7.7, 6.33], [526.2, -1.0, 0.51, "Mo 1.77", 7.7, 1.96]]}}, "the_hardest_collision": {"about": "The step with the greatest force on the projectile, before anything had left. Its potential energy counts from the slab at rest and the projectile far away, and is a single point in each method on r²SCAN's structures. ", "fs": 13.0, "depth_Å": -0.74, "nearest_atom": "Mo", "distance_Å": 1.21, "r²SCAN_force_eV_per_Å": 76.9, "the_projectile's_kinetic_energy_eV": 15.52, "potential_energy_eV": {"r²SCAN": 8.67, "r²SCAN+rVV10": 8.58, "PBEsol": 7.93, "RPBE": 9.24}, "the_methods'_spread": "1.31 eV, which is 5% of the impact's energy"}, "afterwards": {"about": "The slab was relaxed in r²SCAN to forces of 0.05 eV/Å, which can leave a few tenths of an eV of strain. The lasting energy is that of this slab over the untouched slab's and the free projectile's. The other methods' are single points on r²SCAN's structures. One k-point couples the damage to its periodic images, so each method's value includes +0.25 eV, by which a shifted 2×2 mesh changes r²SCAN's on the same structures.", "lasting_energy_eV (negative is downhill)": {"r²SCAN": -6.53, "r²SCAN+rVV10": -6.65, "PBEsol": -7.31, "RPBE": -6.23}, "methods_on_its_sign": "they agree", "the_projectile's_place": "-5.57 9.92 1.15"}, "starting_structure": {"about": "36 atoms at and beneath the first contact, relaxed in r²SCAN. All places are in Cartesian Å, with x and y from the aim, and z from the host's top. The line of flight crosses x = y = 0 at z = 2.00.", "cell": [[8.532, -10.725, 0.0], [13.745, 4.022, 0.0], [0.0, 0.0, 22.8]], "atoms": ["Mo -0.59 -0.64 0.00", "Mo -0.11 2.04 0.00", "Mo 2.26 0.70 0.00", "Mo 1.78 -1.98 0.00", "Mo -2.95 0.70 0.00", "Mo -1.06 -3.32 0.00", "Mo -3.43 -1.98 0.00", "Mo -2.48 3.38 0.00", "Mo 2.73 3.38 0.00", "Mo 4.63 -0.64 0.00", "Mo 0.36 4.72 0.00", "Mo 1.31 -4.66 0.00", "Mo 4.15 -3.32 0.00", "Mo 5.10 2.04 0.00", "Mo -5.33 2.04 0.00", "Mo -5.80 -0.64 0.00", "Mo 0.84 0.03 -2.12", "Mo -1.53 1.37 -2.12", "Mo -2.01 -1.31 -2.12", "Mo 0.36 -2.65 -2.12", "Mo 1.31 2.71 -2.12", "Mo 3.21 -1.31 -2.12", "Mo 3.68 1.37 -2.12", "Mo -1.06 4.05 -2.12", "Mo -4.38 0.03 -2.12", "Mo -2.48 -3.99 -2.12", "Mo -3.90 2.71 -2.12", "Mo 2.73 -3.99 -2.12", "Mo -0.11 -5.33 -2.12", "Mo -0.59 -0.64 -4.37", "Mo -0.11 2.04 -4.37", "Mo 2.26 0.70 -4.37", "Mo 1.78 -1.98 -4.37", "Mo -2.96 0.70 -4.37", "Mo -1.06 -3.32 -4.37", "Mo -3.43 -1.98 -4.37"]}, "notes_on_the_results": {"doubts": ["At its start the potential energy was already 1.94 eV (8% of the impact's energy) above that of the slab and the projectile apart, as it lacked its spin."]}, "run_times": ["r²SCAN relaxation in VASP, 2 runs (130 atoms): 4,029 to 4,378 s each on 32 vCPUs (AMD EPYC).", "single points of a free atom or molecule in VASP, in several spin states (r²SCAN) (1 atoms): 36 s on 16 vCPUs (AMD EPYC).", "a leg of a r²SCAN trajectory in VASP, 11 runs (131 atoms): 4,719 to 26,485 s each on 32 vCPUs (AMD EPYC, Intel Xeon).", "single points in VASP (r²SCAN, r²SCAN+rVV10, PBEsol, RPBE), 3 runs (130 to 131 atoms): 1,824 to 11,447 s each on 32 vCPUs (AMD EPYC, Intel Xeon).", "single points of a free atom or molecule in VASP, in several spin states (r²SCAN, r²SCAN+rVV10, PBEsol, RPBE) (1 atoms): 65 s on 16 vCPUs (AMD EPYC).", "r²SCAN relaxation in VASP, after an impact (131 atoms): 3,946 s on 32 vCPUs (Intel Xeon).", "single point in VASP (r²SCAN), 2 runs (130 to 131 atoms): 3,817 to 4,309 s each on 32 vCPUs (Intel Xeon).", "r²SCAN single point in VASP, with Bader's charges by critic2 (130 atoms): 1,314 s on 32 vCPUs (AMD EPYC)."]}